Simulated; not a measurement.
{"film": "amorphous In–Ga oxide (In:Ga = 2:1)", "defect": "an added H₂ molecule", "method": "Plane-wave PAW DFT in our DFT code, at the one k-point (¼, ¼, ¼) and at the film's own fixed lattice. r²SCAN found the structures, with the middle of a smooth cutoff at 330 eV in the searches and then at 540 eV. HSE06, DD-PBE0 and HISS are single points at those structures, at 510 eV. DD-PBE0 has 1/ε∞ = 0.259 of exact exchange, by the film's calculated ε∞, and HISS is a double range-separated hybrid. An even number of electrons was relaxed without spin, and then tested for a lower magnetic state in r²SCAN, but in the hybrids only at saddles with a narrow gap. \"HSE06, relaxed\" is no single point, but has each structure converged again in HSE06. At each charge DFT relaxed starting structures about the site, and for a full shell that stayed there a learned potential proposed more. The lowest form at the site was taken, which needn't be the lowest in the cell. Where hops were searched, it then settled, step by step, into any lower minimum that it reaches with its electrons kept, either over less than 0.2 eV or, if that minimum is no hop away, by a way no higher than its lowest hop. Values are for the settled form unless they say otherwise. Only intact H₂ was searched, and a split pair may lie lower. Its turning is treated as a harmonic vibration, which is crude in a wide void. A formation energy has the Fermi level at the conduction edge, counts O from ½O₂ and H from ½H₂ at rest, and has Kumagai and Oba's correction for a charge's images. A level (q/q′) is the Fermi level at which those charges tie. Levels are counted from the same method's conduction edge in the perfect cell, with its atoms at rest, so a negative one is in the gap and a positive one in the band. A hop moves an O or H by over 1.5 Å to another site, or changes what an H is bonded to. It keeps any trapped electrons at every minimum and saddle on its way, and in r²SCAN has a barrier back of at least 0.15 eV. Its barrier is r²SCAN's highest saddle over the start, with no zero-point energy or correction for images. Where it has several, those within 0.1 eV of that one were tested too, and some lower ones, as where its prefactor is large. Its rate adds the waiting time over any of them that lengthens the wait by a quarter or more in some method. An untested one may still be the slowest. A rate is along that one way, and counts no time in any minimum but the start. A hop's end may fall further. A single hop may be undone, so these aren't the activation energies of diffusion. Rates are from harmonic transition-state theory with quantum modes and no thermal expansion, times Skodje and Truhlar's tunnelling factor for a parabolic barrier. A prefactor is one saddle's rate divided by exp(−barrier/kT), so it includes the zero-point energy, which the barrier leaves out. Every method's rate has r²SCAN's prefactor, in which any other mode within 15 cm⁻¹ of zero counts as 15. A site that has no such form, as one that traps nothing, has no value. A hop is a site's lowest of its sort in r²SCAN, even where the defect would sooner ionise. A site has no value where none of that sort was converged, and may have none where its search suggests a lower one, so those that have one needn't be typical. Nor has it one in a method in which the hop is shallow, with a filled level at its start or a counted saddle over the conduction edge or within 0.3 eV of it. Two sites of a cell that give the same values, as where they lead to one form, count once. Each quantity is over the sites that have it in all the methods shown, and a method that lacks over a fifth of its sites isn't shown. Sites are grouped by the metals about the vacant site, the hydroxyl's O or the hydride, and for a level about the O that was taken out.", "film's_making": "The film is modelled by 8 cubic, periodic and stoichiometric cells of 180 atoms, with no surface and no hydrogen of their own. A learned potential cooled each from a melt, at 10 K/ps from 1,900 to 700 K, at no pressure. r²SCAN relaxed the cells to zero pressure, though a cube keeps a shear stress of about 1 GPa, and aged them: it put a vacancy (neutral, and +2) or a proton at each O, or a hydride beside each metal atom, relaxed, undid that and relaxed again, and kept any form that was over 0.04 eV lower with no O–O or metal–metal bond. A wider search can still find lower ones. A sputtered or ALD film isn't made so, and its structure may differ.", "known_errors": {"levels": "At 34 sites r²SCAN's search was repeated with twice the effort and another seed. Of their 60 forms, 49 kept their energy within 0.05 eV. Seven came out lower, by up to 0.4 eV (about 30% of r²SCAN's gap), and four higher, by up to 0.75. Forms in five compositions were relaxed again in cells eight times as large, in r²SCAN at the lower cutoff and with no new search. Some bare vacancies then gave their electrons to the band, and fell by 0.4 to 1.5 eV (30% of r²SCAN's gap or more), so the small cell can hold forms that a film wouldn't. They were all three neutral ones whose filled level lay within 0.3 eV of the conduction edge, three of 13 from there to 0.7, and seven of nine at +1 within 0.6, but none of 13 deeper forms. With electrons kept at the defect, 39 levels moved by 0.05 eV (root mean square; 4% of that gap), and 81 formation energies by 0.06, but 20 others, in which more than five atoms move over 0.5 Å, by 0.18 (15%). At the same structures, 16 r²SCAN levels differed in VASP by 0.04 eV, and 40 formation energies by 0.07 (root mean squares; 3 and 5% of the gap). From each method's conduction edge, 29 levels lay on average 0.57 eV higher in r²SCAN than in the RPA with G₀W₀'s edge, and 0.40 higher in HSE06 (19 and 14% of G₀W₀'s gap). DD-PBE0's and HISS's differed from the RPA's by 2 and 5% of it (root mean squares), though their gaps are 17% wider.", "hops": "At 34 sites r²SCAN's search was repeated with twice the effort and another seed. Of their 50 lowest barriers, 37 stayed within 0.05 eV. The rest moved by a median of 24%, and three several-fold, mostly as the defect began in another form. At the full cutoff and with opposite finite differences, 12 hops' r²SCAN prefactors moved by 0.08 of a decade (root mean square; 20%), but the harmonic approximation itself wasn't tested. Converged again in cells eight times as large, in r²SCAN at the lower cutoff, 61 barriers moved by 0.10 eV (root mean square; 12% of their mean), and most where the defect rearranges the film widely. Nine more had saddles whose filled level lay over r²SCAN's conduction edge or within 0.3 eV of it, and at least four of those ionised. Even with their electrons kept at the defect, the nine fell by 25% on average (17% in HSE06 at those structures), and two by over 75%. At the same structures, 31 r²SCAN barriers differed in VASP by 0.05 eV (root mean square; 6%). Against the RPA at the same structures, 36 barriers of defects with H were on average 12% lower in r²SCAN, and 7 to 8% in HSE06 and DD-PBE0, while HISS's scattered by 12%. For 24 of bare vacancies, the root mean square difference was 5% in HSE06 and DD-PBE0, 10% in r²SCAN and 14% in HISS."}, "lab_check": {"levels": "We found no measured energy of H₂ in such a film, so that is unchecked. In crystalline ZnO, r²SCAN's harmonic H–H stretch was 1.4% under the one that measured lines imply.", "hops": "We found no measured barrier or rate that is known to be this defect's, so these values are unchecked. Models of films' anneals and transistors' drift that were built on like calculations have missed their tests against measurements."}, "density_g/cm³": 6.44, "sites": "8 in 8 cells, each chosen beside its cell's widest void", "mean_gap_eV": {"r²SCAN": 1.44, "HSE06": 2.44, "DD-PBE0": 3.22, "HISS": 3.39, "HSE06, relaxed": 2.49}, "the formation energy at charge 0, where H₂ stays whole, in eV": {"sites": 6, "mean": {"r²SCAN": 0.27, "HSE06": 0.37, "DD-PBE0": 0.35, "HISS": 0.27, "HSE06, relaxed": 0.39}, "standard_deviation": {"r²SCAN": 0.11, "HSE06": 0.12, "DD-PBE0": 0.12, "HISS": 0.15, "HSE06, relaxed": 0.11}, "least": {"r²SCAN": 0.14, "HSE06": 0.23, "DD-PBE0": 0.22, "HISS": 0.1, "HSE06, relaxed": 0.23}, "most": {"r²SCAN": 0.39, "HSE06": 0.51, "DD-PBE0": 0.49, "HISS": 0.44, "HSE06, relaxed": 0.51}}, "the barrier of the lowest hop found at charge 0 (from H₂ to one H on metal and a hydroxyl), in eV": {"sites": 6, "mean": {"r²SCAN": 0.71, "HSE06": 0.71, "DD-PBE0": 0.73, "HISS": 0.83, "HSE06, relaxed": 0.72}, "standard_deviation": {"r²SCAN": 0.27, "HSE06": 0.25, "DD-PBE0": 0.25, "HISS": 0.26, "HSE06, relaxed": 0.25}, "least": {"r²SCAN": 0.41, "HSE06": 0.44, "DD-PBE0": 0.44, "HISS": 0.51, "HSE06, relaxed": 0.45}, "most": {"r²SCAN": 1.17, "HSE06": 1.09, "DD-PBE0": 1.1, "HISS": 1.15, "HSE06, relaxed": 1.1}}, "log10 of the rate per second of the lowest hop found at charge 0 (from H₂ to one H on metal and a hydroxyl), at 100 °C": {"sites": 6, "mean": {"r²SCAN": 3.9, "HSE06": 3.9, "DD-PBE0": 3.7, "HISS": 2.3, "HSE06, relaxed": 3.8}, "standard_deviation": {"r²SCAN": 3.4, "HSE06": 3.1, "DD-PBE0": 3.1, "HISS": 3.3, "HSE06, relaxed": 3.1}}, "log10 of the rate per second of the lowest hop found at charge 0 (from H₂ to one H on metal and a hydroxyl), at 250 °C": {"sites": 6, "mean": {"r²SCAN": 6.3, "HSE06": 6.3, "DD-PBE0": 6.2, "HISS": 5.2, "HSE06, relaxed": 6.3}, "standard_deviation": {"r²SCAN": 2.4, "HSE06": 2.1, "DD-PBE0": 2.2, "HISS": 2.3, "HSE06, relaxed": 2.2}}, "log10 of the rate per second of the lowest hop found at charge 0 (from H₂ to one H on metal and a hydroxyl), at 400 °C": {"sites": 6, "mean": {"r²SCAN": 7.6, "HSE06": 7.6, "DD-PBE0": 7.5, "HISS": 6.8, "HSE06, relaxed": 7.6}, "standard_deviation": {"r²SCAN": 1.8, "HSE06": 1.6, "DD-PBE0": 1.6, "HISS": 1.7, "HSE06, relaxed": 1.6}}, "the barrier of the lowest hop found at charge 0 (H₂ moves to another place), in eV": {"sites": 6, "mean": {"r²SCAN": 1.26, "HSE06": 1.19, "DD-PBE0": 1.19, "HISS": 1.17, "HSE06, relaxed": 1.19}, "standard_deviation": {"r²SCAN": 0.36, "HSE06": 0.37, "DD-PBE0": 0.37, "HISS": 0.43, "HSE06, relaxed": 0.36}, "least": {"r²SCAN": 0.89, "HSE06": 0.78, "DD-PBE0": 0.78, "HISS": 0.69, "HSE06, relaxed": 0.8}, "most": {"r²SCAN": 1.84, "HSE06": 1.81, "DD-PBE0": 1.82, "HISS": 1.89, "HSE06, relaxed": 1.79}}, "log10 of the rate per second of the lowest hop found at charge 0 (H₂ moves to another place), at 100 °C": {"sites": 6, "mean": {"r²SCAN": -5.1, "HSE06": -4.1, "DD-PBE0": -4.1, "HISS": -4.0, "HSE06, relaxed": -4.2}, "standard_deviation": {"r²SCAN": 4.7, "HSE06": 4.8, "DD-PBE0": 4.9, "HISS": 5.6, "HSE06, relaxed": 4.7}}, "log10 of the rate per second of the lowest hop found at charge 0 (H₂ moves to another place), at 250 °C": {"sites": 6, "mean": {"r²SCAN": -0.1, "HSE06": 0.6, "DD-PBE0": 0.6, "HISS": 0.7, "HSE06, relaxed": 0.6}, "standard_deviation": {"r²SCAN": 3.3, "HSE06": 3.4, "DD-PBE0": 3.4, "HISS": 3.9, "HSE06, relaxed": 3.3}}, "log10 of the rate per second of the lowest hop found at charge 0 (H₂ moves to another place), at 400 °C": {"sites": 6, "mean": {"r²SCAN": 2.7, "HSE06": 3.2, "DD-PBE0": 3.2, "HISS": 3.3, "HSE06, relaxed": 3.2}, "standard_deviation": {"r²SCAN": 2.5, "HSE06": 2.6, "DD-PBE0": 2.6, "HISS": 3.0, "HSE06, relaxed": 2.5}}}